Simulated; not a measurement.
{"formula": "YAu6Sn", "space_group": "C2/m", "property": "electric field gradients and quadrupole couplings", "method": {"name": "r²SCAN", "program": "dft", "known_error": "These runs use's own PAW data, which differ from the ground state's."}, "notes": ["The gradients are for atoms at rest. Vzz is the tensor's principal value of largest size. A coupling is the size of eQVzz/h, for the isotope's tabulated quadrupole moment Q (Stone, IAEA, INDC(NDS)-0833, 2021). A site's number counts its element's sites in the structure's order.", "Spin–orbit coupling is left out, which can move the gradients at and beside Au and Sn. In our tests it moved some heavy elements' by next to nothing, and Bi's in Bi₂Se₃ by over half."], "caution": "Some of these results are doubtful; see the notes after them.", "values": {"sites": {"Y": {"Vzz_1e21_V_per_m2": -4.35, "asymmetry": 0.42}, "Au1": {"Vzz_1e21_V_per_m2": 7.24, "asymmetry": 0.25, "Vzz_axis": "towards a neighbouring Au", "isotope": "197Au", "quadrupole_coupling_size_MHz": 95.7, "highest_NQR_line_MHz": 48.4}, "Au2": {"Vzz_1e21_V_per_m2": -3.99, "asymmetry": 0.72, "Vzz_axis": "towards a neighbouring Au", "isotope": "197Au", "quadrupole_coupling_size_MHz": 52.8, "highest_NQR_line_MHz": 28.6}, "Au3": {"Vzz_1e21_V_per_m2": 10.1, "asymmetry": 0.86, "Vzz_axis": "along b", "isotope": "197Au", "quadrupole_coupling_size_MHz": 134, "highest_NQR_line_MHz": 74.6}, "Sn": {"Vzz_1e21_V_per_m2": -5.67, "asymmetry": 0.98}}}, "structure": {"cell": {"a": 9.352, "b": 4.458, "c": 8.291, "beta": 116.43}, "sites": [["Y", "2a", 0, 0, 0], ["Au", "4i", 0.2497, 0, 0.383], ["Au", "4i", 0.2581, 0, 0.8676], ["Au", "4i", 0.4871, 0, 0.2437], ["Sn", "2c", 0, 0, 0.5]], "relaxed_in": "r²SCAN", "starting_structure": "a calculated one from the Alexandria database"}, "ground_state": {"method": "r²SCAN", "program": "dft", "energy_above_hull_meV_per_atom": 51, "magnetic_order": "none"}, "notes_on_the_results": {"notes": ["By Löwdin's projections in the DFT code, Au1's d orbitals hold 9.72 electrons, and dxy + dx²−y² − (dxz + dyz)/2 − dz² is +0.02, with z along the axis of Vzz; Au2's d orbitals hold 9.68 electrons, and dxy + dx²−y² − (dxz + dyz)/2 − dz² is +0.01, with z along the axis of Vzz; Au3's d orbitals hold 9.70 electrons, and dxy + dx²−y² − (dxz + dyz)/2 − dz² is +0.01, with z along the axis of Vzz. These counts move charge from anions to cations, so they compare only between sites with like neighbours, and to about 0.03 electron. A positive imbalance makes Vzz more positive, but uneven p orbitals, which aren't counted, often outweigh it.", "The gradient at Au1, Au2 and Au3 is less sure than the known error says. Those of linear gold(I) were 11 to 38% too small, and those of square-planar gold(III) up to 1.9 mm/s off, most of all where the measured one is near zero.", "At Y and Sn, a coarser mesh of k-points may change the gradient by up to a quarter, or by 0.04 × 10²¹ V/m² where it is small.", "Where the asymmetry is near 1, Vzz's sign and axis say little."]}, "run_times": {"this_property": ["r²SCAN single point with electric field gradients (8 atoms, 2,592 k-points): 73 s on 16 vCPUs (Intel Xeon).", "r²SCAN single point with electric field gradients on a coarser k-mesh as a check (8 atoms, 1,176 k-points): 2.2 min on 4 vCPUs (Intel Xeon).", "r²SCAN single point (8 atoms, 576 k-points): 18 s on 16 vCPUs (AMD EPYC).", "Together these used 33 vCPU-minutes."]}}